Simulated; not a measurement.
{"formula": "Ba3CaSi2", "space_group": "Ibam", "property": "point defect", "of": {"defect": "interstitial H"}, "method": {"name": "HSE06 supercell at one k-point, with the atoms held where r²SCAN left them after a search in PBEsol, and corrected for its size", "program": "VASP 6.6.1, with our DFT code for the band gap and the permittivities, our DFT code for the step to the valence-band top, and pydefect 0.10.1 for the correction", "known_error": "Hydrogen's levels were 0.09 eV from measured ones on average in eight semiconductors. Any check of this hybrid's levels against measurement, here or in the notes, used r²SCAN's step from the supercell's highest filled level to the valence-band top. None was repeated with the hybrid's own step, which is used here. That step is calculated in our DFT code, and is taken to be the same in VASP."}, "notes": ["Only its likeliest places were calculated, so a lower one may have been missed. Only the nearest neighbours are listed, so longer bonds may be left out."], "caution": "Some of these results are doubtful; see the notes after them.", "values": {"host_band_gap_eV": 0.34, "stable_charges": [1, -1], "transition_levels": [{"charges": "+1/-1", "above_valence_band_eV": 0.21, "below_conduction_band_eV": 0.13}]}, "structure": {"cell": {"a": 7.693, "b": 16.066, "c": 7.276}, "sites": [["Ba", "4a", 0, 0, 0.25], ["Ba", "8j", 0.204, 0.313, 0], ["Ca", "4b", 0.5, 0, 0.25], ["Si", "8j", 0.2225, 0.6131, 0]], "relaxed_in": "r²SCAN", "starting_structure": "a calculated one from the Alexandria database"}, "ground_state": {"method": "r²SCAN", "program": "our DFT code", "energy_above_hull_meV_per_atom": 44, "magnetic_order": "none"}, "notes_on_the_results": {"notes": ["Charges from +1 to −1 were calculated, in a supercell of 48 atoms whose images lie 10.6 Å apart. There, at one mean-value k-point, away from Γ, VASP relaxed eleven defect structures with PBEsol, and then, with r²SCAN, the best at each charge that the defect held. A relaxation stops, often at its first step in the second functional, once it is predicted to gain under 4 meV more in the first or 8 meV in the second, and that gain is counted. One that runs out of steps may have up to 50 meV left. The size correction (after Kumagai and Oba) uses a static permittivity of 21 to 63 by axis, from our DFT code's perturbation theory with r²SCAN. That functional gives this crystal a direct gap of only 0.15 eV, so the permittivity is a rough one, from a coarse k-mesh that avoids the points of high symmetry.", "VASP then ran HSE06 on three of the defect's structures and on the perfect cell, with the atoms held. Those are the states that were stable in r²SCAN or might become so, and the hybrid hasn't tested any other charge. The valence-band top is the perfect cell's highest level, moved by HSE06's own step from its k-point to the true top, and the gap of 0.3 eV is HSE06's by our DFT code. The step from the perfect cell's highest filled level to the valence-band top is 0.46 eV, by two HSE06 runs in our DFT code on r²SCAN's structures: the perfect supercell at its one k-point, and the crystal's own cell on a k-mesh. Having only one k-point shifts that level, usually downwards through the exact exchange, and counting the step from it cancels that error.", "As the Fermi level rises through the gap, the defect's charge goes from +1 to −1. (+1/−1) lies 0.21 eV above the valence-band top and 0.13 eV below the conduction-band bottom. It takes more than one electron at once (negative U), and there the charge 0 lies 0.13 eV higher by a hydrogen-like estimate.", "Counting from the valence-band top, the study from r²SCAN's energies, in the same gap, has (+1/−1) at 0.23 eV.", "At a charge of +1, it has 1 Si at 1.58 Å. At a charge of −1, it has 4 Ba at 2.62 to 2.76 Å.", "The remaining notes are on the crystal's structure and ground state.", "In r²SCAN, a gap as narrow as this crystal's is often half the real one, or less."]}, "run_times": {"this_property": ["Our DFT code, r²SCAN single point, 2 runs (12 atoms): 5 s (24 k-points) and 9 s (96 k-points) on 4 vCPUs (AMD EPYC).", "Our DFT code, HSE06 single point with band energies, 3 runs (12 atoms, 32 k-points): from 2.4 min to 3.3 min (both of those: bands at 4 k-points) on 16 vCPUs, summing to 8.3 min.", "Our DFT code, r²SCAN single point with band energies (12 atoms, 48 k-points, bands at 4 k-points): 17 s on 4 vCPUs (Intel Xeon).", "Our DFT code, r²SCAN DFPT permittivity and Born charges with their ground state (12 atoms, 16 k-points): 2.3 min on 16 vCPUs (AMD EPYC).", "Our DFT code, r²SCAN DFPT Γ-point phonons with their ground state (12 atoms, 16 k-points): 9.3 min on 16 vCPUs (Intel Xeon).", "pydefect, finite-size charge corrections, 18 runs: 2 to 3 s each on 4 vCPUs (AMD EPYC), summing to 41 s.", "Our DFT code, HSE06 single point of the perfect supercell for the step to the valence-band top (48 atoms, 1 k-point): 10 s on 16 vCPUs (Intel Xeon).", "Our DFT code, HSE06 single point with band edges for the step to the valence-band top (12 atoms, 48 k-points): 13 s on 16 vCPUs (Intel Xeon).", "Its runs, timed or not, include those on the perfect crystal, and the semilocal search for the defect's structures."]}}